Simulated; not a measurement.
{"material": "amorphous SiO₂/largely crystalline HfO₂ with an oxide layer of Ag", "family": "dipole layers between amorphous silica and largely crystalline hafnia", "design": {"dopant": "Ag", "codopant": null, "share": 50}, "added_cations_1e14_per_cm2": {"Ag": 7.26}, "method": "Learned potentials made this structure. NEP89 quenched the two films, and PET-MAD relaxed them, and then, with every mass set to 25 u, melted the middle of the stack at 5000 K, held it at 3200 K for 4.5 ps, cooled it to 1400 K in 9 ps and then to 100 K, and relaxed it. r²SCAN at 500 eV (PAW, Γ point, dipole correction) then relaxed it for up to 12 steps, towards 0.12 eV/Å. Atoms tagged 0 stayed where the potentials put them, and those tagged 2 moved as one body. The undoped stacks' and crystalline oxides' values were calculated beforehand in the DFT code, with the same PAW files. A threshold shift is the vacuum step of a blank, which is the same stack with a layer of HfO₂, less this stack's.", "check_against_measurements": "This method missed its check: for six elements, differences between mean shifts were 0.32 V off, where 0.25 was allowed and predicting no change gives 0.44. That supports a large change's direction, and not its size. The other quantities are unchecked. No measured shift was compared for Ag.", "limits": "There is no silicon channel, gate metal or fixed charge, and the layer was put at the interface by hand. The potentials have no explicit long-range electrostatics. PET-MAD's energies favour large dipoles more than r²SCAN's do, so it probably exaggerates differences between layers. The slab's free faces can set its gap. The melt's height is fixed by an assumed volume for each oxide, which the added thickness mostly repeats.", "note": "This is one small glass. Its step scatters from glass to glass by 0.6 to 1.2 V, depending on the layer, so only the mean of many is a prediction. A state's shares are as the DFT code divides it among the atoms, and another division would give other shares.", "zero_of_the_shifts": "The blank only adds HfO₂ to HfO₂, which should shift nothing, yet its vacuum step lies 0.26 ± 0.05 V from that of the stack with no layer, for an unknown cause. So the zero of these shifts is unsure by about that much, and those from the blank were mostly more negative than the measured ones.", "threshold_shift_of_all_cells_V": {"mean": -0.943, "standard_error": 0.082, "cells": 121, "mean_from_the_stack_with_no_layer": -0.669}, "r2SCAN": {"vacuum_step_hafnia_less_silica_eV": -1.664, "slab_gap_eV": 2.343, "highest_filled_state_shares": {"Si": 0.03, "O": 0.38, "Hf": 0.0, "Ag": 0.59}, "lowest_empty_state_shares": {"Si": 0.03, "O": 0.35, "Hf": 0.06, "Ag": 0.56}, "threshold_shift_V": -0.03, "largest_force_left_eV_per_angstrom": 0.07, "dopants": {"Ag": {"effective_coordination_number": 2.78, "oxygen_bond_angstrom": 2.257, "share_of_its_oxygens_on_Si": 0.89, "share_of_its_oxygens_on_Hf": 0.33}}, "Si_O_Si_bridges": 42, "oxygens_on_one_Si": 12, "O_O_bonds": 0}, "structure_from_the_learned_potentials": {"cell_angstrom": [10.5, 10.5, 28.0], "elements": "Si O O O O O Si O O O O O Si Si O Si O O O Si O O O Si O Si Si Si O O Si Si O Si Si Si O O O Si Si O Si O O Si O O O O O Si O Si O O O O Si O Si O Si O O O O O O O O O O O O O O O Hf Hf O O O O O Hf Hf Hf Hf O O O O O O O Hf O Hf Hf O Hf O Hf Hf O O O O O Hf O O O O O O Hf O O O Hf O O Hf Hf O Hf O O Hf O Hf Hf O Hf O O O O O O Hf Hf Ag Ag O O O Ag Ag Ag Ag Ag O Ag", "tags": "110111110011111110000100100001110110001000001000001010101010001011100111111222121221212111212211212222212221112112122112121111122212212211122211111111111111", "positions_angstrom": [[0.069, 3.052, 11.12], [0.292, 0.037, 14.699], [5.498, 1.942, 7.646], [4.725, 9.213, 11.661], [9.628, 4.211, 10.491], [3.572, 7.946, 9.752], [2.533, 6.847, 9.248], [6.676, 7.046, 17.185], [8.62, 5.064, 6.546], [3.021, 6.167, 7.852], [2.432, 1.445, 15.402], [8.26, 5.886, 9.072], [5.01, 8.117, 10.491], [2.725, 4.56, 11.338], [5.103, 0.97, 12.968], [3.812, 8.198, 15.181], [2.218, 5.824, 10.444], [2.45, 4.68, 5.643], [6.457, 4.384, 7.875], [3.416, 8.642, 6.107], [3.221, 0.674, 7.286], [5.477, 6.721, 11.139], [1.993, 8.897, 6.903], [6.089, 3.212, 6.823], [1.612, 7.1, 17.413], [8.752, 9.887, 7.168], [2.376, 6.126, 6.337], [6.188, 8.374, 7.658], [5.011, 3.895, 5.82], [3.913, 1.501, 9.724], [9.375, 0.169, 15.534], [5.648, 5.183, 11.688], [9.232, 0.253, 5.868], [8.361, 5.248, 10.571], [2.133, 5.961, 14.039], [0.744, 7.982, 7.429], [3.233, 3.182, 7.638], [9.786, 8.64, 7.34], [1.084, 7.586, 8.983], [7.53, 5.58, 7.662], [8.826, 3.444, 6.447], [0.48, 1.343, 7.486], [0.002, 1.269, 5.926], [3.533, 9.895, 5.076], [2.546, 4.878, 12.897], [3.462, 3.5, 6.039], [7.404, 2.807, 5.976], [4.726, 8.61, 7.04], [8.807, 0.345, 8.487], [3.287, 2.171, 5.132], [4.818, 9.158, 14.349], [3.953, 1.818, 8.187], [1.703, 3.363, 10.937], [2.821, 0.724, 5.679], [3.788, 3.555, 17.238], [9.991, 2.781, 5.519], [4.312, 4.363, 11.066], [9.069, 2.975, 7.989], [4.391, 10.052, 13.025], [6.768, 6.92, 7.24], [9.789, 1.638, 8.546], [0.836, 6.633, 6.499], [1.947, 0.081, 14.724], [7.237, 9.408, 6.994], [5.77, 5.06, 13.24], [10.356, 1.792, 10.061], [0.762, 6.646, 13.552], [3.229, 7.18, 5.426], [1.272, 0.677, 5.165], [8.642, 6.315, 11.725], [6.922, 4.483, 10.888], [6.046, 8.55, 9.292], [2.705, 10.324, 13.234], [9.02, 5.359, 19.31], [8.996, 1.836, 19.212], [10.122, 5.356, 22.874], [2.065, 5.362, 22.914], [7.633, 3.614, 21.106], [2.571, 1.791, 17.542], [0.917, 0.106, 22.494], [3.369, 7.021, 14.193], [10.159, 3.605, 20.917], [2.066, 8.855, 22.914], [6.578, 3.694, 17.052], [4.866, 5.368, 22.855], [0.013, 0.117, 18.883], [3.497, 8.86, 21.379], [10.42, 3.508, 18.816], [2.354, 5.112, 17.41], [3.799, 8.711, 19.251], [4.868, 1.867, 22.857], [9.018, 8.915, 19.124], [10.159, 7.108, 20.918], [4.908, 7.112, 20.897], [1.107, 1.832, 19.131], [3.934, 0.11, 17.409], [8.75, 5.363, 21.402], [2.026, 5.16, 15.422], [8.749, 1.863, 21.401], [0.917, 7.108, 22.496], [7.635, 7.115, 21.106], [6.158, 0.116, 22.489], [4.867, 8.865, 22.853], [2.527, 8.928, 17.704], [0.918, 3.607, 22.496], [2.379, 0.108, 21.096], [4.907, 3.611, 20.901], [1.412, 0.064, 17.4], [4.143, 7.739, 16.717], [1.014, 5.241, 18.975], [6.159, 3.614, 22.489], [6.336, 1.966, 18.885], [6.309, 8.809, 18.976], [7.307, 5.365, 22.918], [3.822, 1.915, 19.248], [2.381, 3.611, 21.099], [10.122, 8.864, 22.873], [7.806, 8.735, 17.489], [3.774, 5.509, 18.983], [2.069, 1.857, 22.913], [8.47, 1.504, 15.29], [6.159, 7.115, 22.486], [6.309, 5.357, 19.037], [9.188, 6.98, 17.293], [5.192, 7.125, 18.699], [7.839, 5.362, 17.691], [1.048, 8.839, 19.164], [3.498, 1.86, 21.382], [7.31, 1.867, 22.924], [7.631, 0.117, 21.107], [5.135, 3.63, 18.727], [7.307, 8.866, 22.919], [3.497, 5.362, 21.381], [5.334, 0.149, 18.783], [2.378, 7.11, 21.094], [8.749, 8.866, 21.4], [6.863, 0.088, 17.309], [2.459, 9.161, 15.475], [1.248, 3.405, 17.228], [4.906, 0.113, 20.9], [10.127, 1.857, 22.87], [10.157, 0.104, 20.914], [0.033, 7.063, 18.809], [7.841, 1.943, 17.454], [6.11, 4.192, 15.043], [9.401, 4.878, 13.377], [10.238, 2.784, 12.651], [9.058, 3.679, 17.316], [9.455, 0.42, 17.169], [2.37, 0.869, 11.117], [9.86, 7.7, 14.663], [0.141, 7.163, 11.312], [0.921, 3.125, 14.519], [5.6, 2.168, 11.092], [8.604, 9.227, 15.529], [6.777, 1.401, 14.089]]}, "structure_after_r2SCAN": {"cell_angstrom": [10.5, 10.5, 28.0], "elements": "Si O O O O O Si O O O O O Si Si O Si O O O Si O O O Si O Si Si Si O O Si Si O Si Si Si O O O Si Si O Si O O Si O O O O O Si O Si O O O O Si O Si O Si O O O O O O O O O O O O O O O Hf Hf O O O O O Hf Hf Hf Hf O O O O O O O Hf O Hf Hf O Hf O Hf Hf O O O O O Hf O O O O O O Hf O O O Hf O O Hf Hf O Hf O O Hf O Hf Hf O Hf O O O O O O Hf Hf Ag Ag O O O Ag Ag Ag Ag Ag O Ag", "tags": "110111110011111110000100100001110110001000001000001010101010001011100111111222121221212111212211212222212221112112122112121111122212212211122211111111111111", "positions_angstrom": [[0.144, 3.055, 11.065], [0.498, -0.032, 14.436], [5.498, 1.942, 7.646], [4.903, 9.153, 11.576], [9.749, 4.255, 10.446], [3.597, 7.919, 9.758], [2.545, 6.839, 9.244], [6.927, 6.969, 16.895], [8.62, 5.064, 6.546], [3.021, 6.167, 7.852], [2.649, 1.378, 15.167], [8.288, 5.891, 9.06], [5.072, 8.044, 10.429], [2.823, 4.468, 11.183], [5.248, 0.976, 12.767], [4.015, 8.13, 14.926], [2.253, 5.764, 10.388], [2.45, 4.68, 5.643], [6.457, 4.384, 7.875], [3.416, 8.642, 6.107], [3.221, 0.674, 7.286], [5.555, 6.62, 10.986], [1.993, 8.897, 6.903], [6.089, 3.212, 6.823], [1.863, 7.039, 17.187], [8.752, 9.887, 7.168], [2.376, 6.126, 6.337], [6.188, 8.374, 7.658], [5.011, 3.895, 5.82], [3.97, 1.493, 9.721], [9.575, 0.092, 15.25], [5.701, 5.083, 11.523], [9.232, 0.253, 5.868], [8.434, 5.224, 10.538], [2.339, 5.923, 13.797], [0.744, 7.982, 7.429], [3.233, 3.182, 7.638], [9.786, 8.64, 7.34], [1.098, 7.59, 8.987], [7.53, 5.58, 7.662], [8.826, 3.444, 6.447], [0.48, 1.343, 7.486], [0.002, 1.269, 5.926], [3.533, 9.895, 5.076], [2.722, 4.743, 12.755], [3.462, 3.5, 6.039], [7.404, 2.807, 5.976], [4.726, 8.61, 7.04], [8.807, 0.345, 8.487], [3.287, 2.171, 5.132], [5.026, 9.163, 14.198], [3.953, 1.818, 8.187], [1.773, 3.288, 10.806], [2.821, 0.724, 5.679], [4.051, 3.488, 16.972], [9.991, 2.781, 5.519], [4.397, 4.276, 10.846], [9.069, 2.975, 7.989], [4.576, 10.046, 12.878], [6.768, 6.92, 7.24], [9.789, 1.638, 8.546], [0.836, 6.633, 6.499], [2.142, 0.006, 14.531], [7.237, 9.408, 6.994], [5.74, 4.974, 13.082], [10.325, 1.781, 10.066], [0.962, 6.578, 13.298], [3.229, 7.18, 5.426], [1.272, 0.677, 5.165], [8.661, 6.272, 11.724], [7.027, 4.383, 10.814], [6.093, 8.543, 9.269], [2.895, 10.252, 13.057], [9.291, 5.286, 19.012], [9.276, 1.757, 18.923], [10.413, 5.28, 22.586], [2.356, 5.286, 22.625], [7.924, 3.538, 20.817], [2.835, 1.722, 17.27], [1.208, 0.03, 22.205], [3.563, 7.014, 13.872], [10.45, 3.53, 20.628], [2.357, 8.779, 22.625], [6.842, 3.61, 16.772], [5.158, 5.292, 22.566], [0.271, 0.052, 18.593], [3.788, 8.785, 21.09], [10.685, 3.438, 18.521], [2.625, 5.056, 17.167], [4.088, 8.643, 18.971], [5.159, 1.791, 22.568], [9.292, 8.842, 18.832], [10.45, 7.032, 20.629], [5.199, 7.037, 20.608], [1.382, 1.77, 18.843], [4.191, 0.031, 17.133], [9.041, 5.288, 21.113], [2.27, 5.198, 15.218], [9.041, 1.788, 21.112], [1.208, 7.032, 22.207], [7.926, 7.04, 20.817], [6.449, 0.04, 22.2], [5.158, 8.789, 22.564], [2.776, 8.856, 17.462], [1.21, 3.531, 22.207], [2.67, 0.032, 20.807], [5.198, 3.535, 20.612], [1.665, -0.01, 17.129], [4.366, 7.632, 16.444], [1.278, 5.161, 18.707], [6.451, 3.539, 22.2], [6.613, 1.896, 18.606], [6.587, 8.725, 18.693], [7.598, 5.29, 22.63], [4.109, 1.832, 18.963], [2.673, 3.535, 20.81], [10.413, 8.788, 22.584], [8.059, 8.654, 17.21], [4.053, 5.433, 18.726], [2.36, 1.781, 22.624], [8.664, 1.422, 15.014], [6.451, 7.039, 22.197], [6.589, 5.28, 18.749], [9.448, 6.917, 17.004], [5.465, 7.049, 18.415], [8.103, 5.288, 17.397], [1.314, 8.782, 18.914], [3.79, 1.784, 21.093], [7.601, 1.791, 22.635], [7.922, 0.041, 20.818], [5.412, 3.554, 18.445], [7.598, 8.791, 22.63], [3.789, 5.287, 21.092], [5.6, 0.074, 18.493], [2.67, 7.035, 20.805], [9.04, 8.79, 21.111], [7.113, 0.013, 17.038], [2.651, 9.073, 15.257], [1.506, 3.343, 16.927], [5.197, 0.038, 20.611], [10.418, 1.782, 22.581], [10.449, 0.028, 20.626], [0.295, 7.0, 18.529], [8.1, 1.866, 17.171], [6.358, 4.153, 14.799], [9.446, 4.874, 13.38], [10.343, 2.819, 12.607], [9.323, 3.603, 17.018], [9.702, 0.346, 16.875], [2.456, 0.893, 11.118], [10.024, 7.567, 14.423], [0.107, 7.231, 11.209], [0.987, 3.126, 14.486], [5.863, 2.108, 10.843], [8.806, 9.155, 15.24], [6.98, 1.399, 13.79]]}, "run_times": ["melt and quench of 2 cells with the learned potential PET-MAD, 64 runs (156 atoms): 2,082 to 5,046 s each on 4 vCPUs (AMD EPYC, Intel Xeon).", "r²SCAN relaxation, 124 runs (156 atoms): 103 to 966 s each on 16 vCPUs (AMD EPYC, Intel Xeon).", "HSE06 single point, 4 runs (156 atoms): 426 to 676 s each on 16 vCPUs (AMD EPYC, Intel Xeon)."]}